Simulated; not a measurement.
{"material": "amorphous Zr₀.₇Sr₀.₃O₁.₂₄N₀.₃₁ on GaN", "family": "amorphous insulators on GaN and silicon carbide", "design": {"channel": "GaN", "host": "Zr", "guest": "Sr", "share": 0.3, "nitrogen": 0.2}, "what": "one cell of amorphous Zr₀.₇Sr₀.₃O₁.₂₄N₀.₃₁", "formula": "Sr12Zr28N12O50", "method": "Quenched from the melt with the learned potential PET-MAD, which also gave the vibrations, and relaxed with its cell in r²SCAN (our DFT code). The gap with vibrations is from one snapshot, so its difference from the gap at rest is noisy. A gap is at Γ. It passes over one filled level for every 20 anions, and up to as many empty ones that are spread over fewer than ten atoms. The optical permittivity is from r²SCAN in VASP.", "check_against_measurements": {"summary": "Barriers for holes were compared with 18 photoemission values from three groups, mostly of simple oxides on GaN. A change of insulator within one group's values was 0.63 eV off, against 1.03 eV for predicting no change, but among the metal oxides alone it was hardly better than predicting no change. Barriers for electrons failed the same check (1.6 eV off, no better than no change), and oxynitrides, the interface's own dipole and the other properties are unchecked.", "properties": {"barrier for holes": {"bar": "missed, with an error in a change of 0.63 eV, where 0.5 was allowed and predicting no change gives 1.03", "least_change_taken_as_resolved": "0.65 eV"}}, "failed": {"barrier for electrons": "an error in a change of 1.63 eV, against a bar of 0.50 and 1.60 for predicting no change"}}, "caveats": ["The hybrid's gaps of these glasses can miss those of real films by about 2 eV either way. Silica's is 9.9 eV against a measured 8.9 (Afanas'ev and Stesmans, 2000), and MgO's barriers on GaN are 2.3 eV for holes and 0.1 for electrons, against a measured 1.2 and 2.8 (Supardan and colleagues, 2019)."], "caution": "Some of these results are doubtful; see the notes after them.", "quench_ps": 13.8, "partly_crystallised": false, "density_g_cm3": 4.845, "optical_permittivity_zz": 4.337, "gap_ev": {"r2scan": 3.136, "hse06": 3.922, "dielectric_dependent_pbe0": 4.509, "dielectric_dependent_pbe0_with_vibrations": 4.466}, "cations": {"Sr": {"anions_around": 6.417, "median_bond_angstrom": 2.567}, "Zr": {"anions_around": 5.536, "median_bond_angstrom": 2.109}}, "largest_force_left_ev_angstrom": 0.038, "structure_from_learned_potential": {"lattice_angstrom": [[11.629, 0.0, 0.0], [0.0, 11.629, 0.0], [0.0, 0.0, 11.629]], "sites_fractional": [["Sr", 0.6868, 0.7499, 0.7287], ["Sr", 0.2542, 0.4544, 0.6122], ["O", 0.3621, 0.4564, 0.225], ["Zr", 0.5442, 0.0423, 0.743], ["Zr", 0.1735, 0.1357, 0.1376], ["O", 0.9783, 0.3602, 0.5805], ["O", 0.195, 0.0017, 0.2461], ["Zr", 0.6181, 0.2293, 0.0132], ["O", 0.2938, 0.2449, 0.223], ["O", 0.7394, 0.4038, 0.6134], ["Sr", 0.0107, 0.9469, 0.316], ["N", 0.7823, 0.161, 0.9774], ["O", 0.7241, 0.1082, 0.7257], ["Zr", 0.1001, 0.6757, 0.7275], ["Zr", 0.0748, 0.2201, 0.6263], ["Zr", 0.3284, 0.8128, 0.7151], ["Zr", 0.4766, 0.9248, 0.4612], ["Zr", 0.3172, 0.3732, 0.0745], ["O", 0.9782, 0.6358, 0.5948], ["N", 0.8749, 0.7765, 0.0203], ["Sr", 0.0471, 0.6034, 0.2959], ["O", 0.6173, 0.4583, 0.3444], ["O", 0.5731, 0.932, 0.6048], ["O", 0.3907, 0.3372, 0.4618], ["N", 0.7745, 0.5891, 0.1265], ["Zr", 0.2521, 0.383, 0.345], ["O", 0.873, 0.4752, 0.378], ["N", 0.0579, 0.552, 0.0883], ["Sr", 0.5106, 0.2801, 0.2899], ["O", 0.3356, 0.7131, 0.1022], ["Zr", 0.8267, 0.1289, 0.164], ["Zr", 0.1947, 0.6543, 0.0072], ["N", 0.2711, 0.7071, 0.8489], ["Zr", 0.0098, 0.8968, 0.9974], ["Zr", 0.281, 0.8572, 0.1957], ["O", 0.6231, 0.9469, 0.369], ["O", 0.1808, 0.2777, 0.4863], ["O", 0.8774, 0.7715, 0.3214], ["N", 0.4602, 0.1831, 0.67], ["Zr", 0.1333, 0.3755, 0.8685], ["Zr", 0.6539, 0.5001, 0.9761], ["O", 0.8567, 0.3172, 0.1898], ["O", 0.6293, 0.8315, 0.1348], ["O", 0.6509, 0.9199, 0.8546], ["Zr", 0.3418, 0.1824, 0.541], ["O", 0.0963, 0.3934, 0.2684], ["O", 0.4348, 0.4621, 0.7222], ["O", 0.4206, 0.843, 0.3117], ["O", 0.1942, 0.7593, 0.3179], ["O", 0.0426, 0.6987, 0.8923], ["Zr", 0.8623, 0.4909, 0.549], ["O", 0.3383, 0.8508, 0.5407], ["Zr", 0.7456, 0.4504, 0.2354], ["Zr", 0.8792, 0.7579, 0.505], ["O", 0.2422, 0.6637, 0.62], ["O", 0.2128, 0.5364, 0.4198], ["Zr", 0.916, 0.6056, 0.9821], ["O", 0.0452, 0.2365, 0.7915], ["N", 0.8403, 0.874, 0.6251], ["Sr", 0.8185, 0.3206, 0.7941], ["O", 0.4086, 0.96, 0.1148], ["O", 0.0201, 0.1802, 0.1846], ["O", 0.1373, 0.0315, 0.0034], ["O", 0.4237, 0.0841, 0.4257], ["O", 0.3956, 0.9505, 0.7968], ["O", 0.7844, 0.5613, 0.8716], ["O", 0.851, 0.0987, 0.3336], ["Sr", 0.2415, 0.0948, 0.8373], ["Zr", 0.4022, 0.5841, 0.8434], ["Zr", 0.9999, 0.9436, 0.6497], ["Zr", 0.785, 0.0288, 0.8622], ["O", 0.4747, 0.7163, 0.7377], ["N", 0.6278, 0.3853, 0.1137], ["O", 0.1391, 0.8561, 0.7207], ["O", 0.7523, 0.6408, 0.5482], ["N", 0.2821, 0.4936, 0.9504], ["O", 0.9633, 0.1008, 0.575], ["O", 0.9505, 0.9663, 0.8381], ["O", 0.1325, 0.8112, 0.0872], ["O", 0.9606, 0.4056, 0.942], ["Zr", 0.4588, 0.3008, 0.8083], ["Sr", 0.4885, 0.6212, 0.2318], ["Sr", 0.563, 0.4985, 0.5405], ["Zr", 0.7883, 0.7641, 0.1633], ["N", 0.6366, 0.1211, 0.1712], ["O", 0.1121, 0.5068, 0.756], ["O", 0.4195, 0.2728, 0.9875], ["O", 0.5268, 0.6167, 0.9618], ["N", 0.1616, 0.2947, 0.0297], ["O", 0.0305, 0.856, 0.5036], ["Sr", 0.4841, 0.8336, 0.9641], ["Sr", 0.9646, 0.2728, 0.377], ["N", 0.6139, 0.3627, 0.8739], ["O", 0.5379, 0.1343, 0.8871], ["Sr", 0.7496, 0.0482, 0.5171], ["Zr", 0.0158, 0.369, 0.1074], ["Zr", 0.5569, 0.9695, 0.2089], ["Zr", 0.2897, 0.7001, 0.4504], ["O", 0.4397, 0.6341, 0.4341], ["O", 0.909, 0.9755, 0.1218], ["O", 0.2651, 0.3017, 0.7712], ["O", 0.2076, 0.101, 0.6293]]}, "structure_after_r2scan": {"lattice_angstrom": [[11.346, -0.261, -0.407], [-0.261, 11.695, 0.051], [-0.407, 0.051, 11.834]], "sites_fractional": [["Sr", 0.6837, 0.7763, 0.7021], ["Sr", 0.2021, 0.4617, 0.61], ["O", 0.3555, 0.4624, 0.2268], ["Zr", 0.5592, 0.0584, 0.7399], ["Zr", 0.176, 0.1342, 0.131], ["O", 0.986, 0.3711, 0.5847], ["O", 0.2002, 0.9921, 0.228], ["Zr", 0.6061, 0.2276, 0.0125], ["O", 0.3035, 0.2423, 0.2212], ["O", 0.7351, 0.3987, 0.6073], ["Sr", 0.0301, 0.938, 0.3248], ["N", 0.7758, 0.1902, 0.9734], ["O", 0.7307, 0.1243, 0.7277], ["Zr", 0.1011, 0.6818, 0.7398], ["Zr", 0.0618, 0.2276, 0.6495], ["Zr", 0.3351, 0.81, 0.7119], ["Zr", 0.4602, 0.951, 0.4596], ["Zr", 0.3327, 0.3692, 0.0757], ["O", 0.9838, 0.629, 0.6006], ["N", 0.9161, 0.7709, 0.069], ["Sr", 0.0479, 0.5965, 0.2898], ["O", 0.6203, 0.4364, 0.3507], ["O", 0.577, 0.9498, 0.5979], ["O", 0.3893, 0.3269, 0.4584], ["N", 0.7805, 0.5731, 0.1328], ["Zr", 0.2604, 0.3842, 0.3428], ["O", 0.8754, 0.4646, 0.376], ["N", 0.0767, 0.5504, 0.0869], ["Sr", 0.5123, 0.2446, 0.3088], ["O", 0.3512, 0.701, 0.1197], ["Zr", 0.8306, 0.123, 0.1441], ["Zr", 0.2169, 0.6443, 0.0118], ["N", 0.2756, 0.6992, 0.8482], ["Zr", 0.0221, 0.89, 0.9753], ["Zr", 0.2907, 0.8518, 0.189], ["O", 0.5844, 0.0442, 0.3731], ["O", 0.1666, 0.2765, 0.4933], ["O", 0.8905, 0.7611, 0.3299], ["N", 0.4482, 0.1883, 0.6739], ["Zr", 0.1167, 0.3719, 0.876], ["Zr", 0.6477, 0.504, 0.9841], ["O", 0.8512, 0.306, 0.1926], ["O", 0.646, 0.8293, 0.1579], ["O", 0.6741, 0.9368, 0.8518], ["Zr", 0.3126, 0.1853, 0.5512], ["O", 0.0925, 0.3875, 0.2713], ["O", 0.4041, 0.4573, 0.7139], ["O", 0.4428, 0.8565, 0.3158], ["O", 0.2033, 0.7595, 0.3152], ["O", 0.0215, 0.7164, 0.8866], ["Zr", 0.8568, 0.4887, 0.5411], ["O", 0.3441, 0.8471, 0.5417], ["Zr", 0.7391, 0.4319, 0.2371], ["Zr", 0.8922, 0.7536, 0.5077], ["O", 0.2347, 0.6663, 0.619], ["O", 0.215, 0.5322, 0.4187], ["Zr", 0.9256, 0.6068, 0.9906], ["O", 0.9987, 0.2453, 0.7995], ["N", 0.8509, 0.8773, 0.6074], ["Sr", 0.7966, 0.3374, 0.8006], ["O", 0.4214, 0.9513, 0.1093], ["O", 0.0224, 0.1739, 0.1795], ["O", 0.1436, 0.0334, 0.995], ["O", 0.3545, 0.0783, 0.4387], ["O", 0.4162, 0.9437, 0.7917], ["O", 0.7805, 0.5612, 0.8864], ["O", 0.8568, 0.0647, 0.3088], ["Sr", 0.2708, 0.0752, 0.847], ["Zr", 0.4047, 0.5794, 0.8363], ["Zr", 0.0223, 0.9538, 0.6438], ["Zr", 0.8119, 0.0512, 0.8731], ["O", 0.4804, 0.7136, 0.7402], ["N", 0.5996, 0.3828, 0.1148], ["O", 0.154, 0.8601, 0.7324], ["O", 0.7549, 0.6381, 0.5376], ["N", 0.2961, 0.4849, 0.9501], ["O", 0.9595, 0.107, 0.567], ["O", 0.9605, 0.9652, 0.8213], ["O", 0.1674, 0.8127, 0.0563], ["O", 0.9544, 0.4117, 0.9513], ["Zr", 0.4359, 0.3043, 0.8066], ["Sr", 0.4997, 0.6164, 0.2501], ["Sr", 0.5471, 0.4767, 0.5416], ["Zr", 0.7984, 0.7436, 0.1777], ["N", 0.6399, 0.1163, 0.1524], ["O", 0.1015, 0.5163, 0.7824], ["O", 0.3918, 0.2524, 0.9732], ["O", 0.5314, 0.6248, 0.9628], ["N", 0.1582, 0.3001, 0.0362], ["O", 0.0523, 0.857, 0.5108], ["Sr", 0.514, 0.838, 0.9616], ["Sr", 0.967, 0.2609, 0.3798], ["N", 0.5897, 0.376, 0.874], ["O", 0.526, 0.1343, 0.8831], ["Sr", 0.7563, 0.0523, 0.5182], ["Zr", 0.0151, 0.3628, 0.1109], ["Zr", 0.5677, 0.9696, 0.2137], ["Zr", 0.293, 0.6953, 0.4556], ["O", 0.4458, 0.6359, 0.4412], ["O", 0.8937, 0.9987, 0.038], ["O", 0.2214, 0.2951, 0.7565], ["O", 0.1802, 0.0905, 0.6463]]}, "notes_on_the_results": {"known_limit": "Against 12 measured cases on GaN and SiC, ten of this method's conduction edges were within about 0.8 eV, as often high as low. MgO's was about 3 eV too low, and that of an oxide of Al and Ti 1.5 eV too high. So a change in the barrier for electrons between insulators was no better than predicting none. "}, "run_times": ["r²SCAN and HSE06 on the channel's crystal in our DFT code (4 atoms): 11 s on 16 vCPUs (Intel Xeon).", "melt, quench and vibrations of the glass with PET-MAD, 6 runs (102 atoms): 1,899 to 3,246 s each on 4 vCPUs (AMD EPYC).", "r²SCAN relaxation of the glass in our DFT code, 6 runs (102 atoms): 180 to 456 s each on 16 vCPUs (AMD EPYC, Intel Xeon).", "levels of the glass in our DFT code, once with HSE06 and twice with dielectric-dependent PBE0, 6 runs (102 atoms): 220 to 467 s each on 16 vCPUs (AMD EPYC, Intel Xeon).", "melt and quench of the insulator on the channel with PET-MAD, 10 runs (278 atoms): 698 to 2,138 s each on 16 vCPUs (AMD EPYC, Intel Xeon).", "r²SCAN relaxation of the stack in our DFT code, 10 runs (368 atoms): 412 to 1,129 s each on 16 vCPUs (AMD EPYC, Intel Xeon)."]}